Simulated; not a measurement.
{"formula": "Sb2SeS2", "space_group": "C2/m", "property": "large polarons", "method": {"name": "r²SCAN+rVV10, by Fröhlich's model and Feynman's solution of it, from the band masses, the Born charges and the vibrations at Γ, with the response to a field in r²SCAN", "program": "dft", "known_error": "In our tests on six simple semiconductors and halides, the electrons' coupling lay within 20% of the value that follows from measurements in five (listed by Devreese, arXiv:cond-mat/0004497) and was half of it in CuCl (whose measured phonon we took from memory), and holes, edges of d or f bands and compounds of Pb, Bi or Po weren't tested."}, "notes": ["Spin–orbit coupling is left out. Where an edge is made of the levels of Sb or Se, other than s levels, it can change that carrier's mass severalfold, and the other values change with the mass.", "Masses are in electron masses, at the polar phonons' energy from each band edge, and α is the Fröhlich coupling. The model leaves out short-range forces, which can trap a carrier whatever its α.", "Here k is in the reciprocal vectors of the cell that is given.", "The remaining notes are on the crystal's structure and ground state.", "Without spin–orbit coupling, a narrow gap in r²SCAN+rVV10 of a compound of Sb, Te, Hg or Tl can be too wide as well as too narrow."], "caution": "Some of these results are doubtful; see the notes after them.", "structure": {"cell": {"a": 14.634, "b": 3.837, "c": 9.518, "beta": 96.96}, "sites": [["Sb", "4i", 0.0069, 0, 0.2867], ["Sb", "4i", 0.2497, 0, 0.6925], ["Se", "4i", 0.358, 0, 0.4966], ["S", "4i", 0.1495, 0, 0.1654], ["S", "4i", 0.4315, 0, 0.1451]], "relaxed_in": "r²SCAN+rVV10", "starting_structure": "a calculated one from the Alexandria database"}, "values": {"electron_frohlich_coupling": null, "electron_polaron_binding_meV": null, "electron_polaron_mass_m_e": null, "hole_frohlich_coupling": 1.23, "hole_polaron_binding_meV": 26, "hole_polaron_mass_m_e": 0.59, "mean_longitudinal_polar_phonon_meV": 21}, "ground_state": {"method": "r²SCAN+rVV10", "program": "dft", "energy_above_hull_meV_per_atom": 57, "magnetic_order": "none"}, "notes_on_the_results": {"notes": ["ε∞ is 10.64 and ε₀ is 42.9, and 1/ε∞ − 1/ε₀, as a mean over directions, is 0.0626. The longitudinal polar modes that screen most lie between 7 and 37 meV. One mean stands for them only roughly.", "Electrons, at a point near k = (0.82, 0, −0.1): the conductivity mass is 0.31, and α uses ⟨√m⟩² = 0.32. Summed over the polar modes, α is 0.94, and with a mean phonon of 21 meV the length √(ħ/2mω) is 23.9 Å. The polaron is bound by 19.8 meV, and its mass is 0.37. None of these numbers for the electrons counts as a value, since in r²SCAN+rVV10 another valley at a point near k = (0.12, 0, 0.25), or a flat stretch of the band, lies within 0.05 eV of their edge, and the model leaves that out.", "Holes, at a point near k = (0.8, 0, −0.25): the conductivity mass is 0.45, and α uses ⟨√m⟩² = 0.53. Summed over the polar modes, α is 1.23, and with a mean phonon of 20 meV the length √(ħ/2mω) is 18.7 Å. The polaron is bound by 25.6 meV, and its mass is 0.59. With the band's anisotropy, the coupling is taken to add to the polaron's mass as α = 1.46 would in a round band. By direction and band, the masses run from about 0.27 to 2.3 or more, so one mass stands for them only roughly.", "With so narrow a calculated gap, ε∞ and a light band's mass can be far off, and the polarons' values with them.", "The remaining notes are on the crystal's structure and ground state.", "The crystal's relaxation began in space group P-1 with 10 atoms in the primitive cell, and ended within 0.03 Å of the higher symmetry of space group C2/m.", "Started from a learned potential's guess instead, DFT relaxes the crystal into another form, with space group C2/m and 25.88 Å³ per atom, which is 13 meV per atom lower, and which the energy above the hull doesn't count."]}, "run_times": {"this_property": ["r²SCAN+rVV10 finite-difference Γ-point phonons with their ground state (10 atoms, 96 k-points): 2.6 min on 16 vCPUs (AMD EPYC).", "r²SCAN DFPT permittivity and Born charges with their ground state (10 atoms, 96 k-points, further k-points of its own for the field's response): 56 s on 16 vCPUs (AMD EPYC).", "r²SCAN+rVV10 single point with band energies, 2 runs (10 atoms, 36 k-points): 14 s (bands at 392 k-points) and 16 s (bands at 393 k-points) on 16 vCPUs (AMD EPYC).", "r²SCAN+rVV10 single point with band energies, 4 runs (10 atoms, 36 k-points): from 9 s (bands at 1 k-point) to 12 s (bands at 15 k-points) on 4 vCPUs (AMD EPYC), summing to 43 s.", "Together these used 67 vCPU-minutes."]}}